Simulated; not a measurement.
{"formula": "Sc2WO6", "space_group": "P4_2/mnm", "property": "surface energy and band edges", "of": {"face": "(0 0 1)", "termination": "Sc, with 2 O at 0.12 Å beneath it as cut"}, "method": {"name": "r²SCAN on a slab, with HSE06 for the band edges that are marked so", "program": "dft", "known_error": "In our tests on ten faces, ionisation energies were on average 0.4 eV off in HSE06 and 0.8 in r²SCAN, and up to 1.1 and 1.7 too low (MgO), and seven faces' affinities 0.3 and 0.4 eV off on average, and up to 0.9 and 1.2; the surface energy is untested."}, "notes": ["The cut breaks 17.7 Sc–O (2.11 Å) bonds per nm², for the two new faces together.", "The slab is bare and stoichiometric. A learned potential (PET-OMat) chose its cut and starting positions, from which r²SCAN relaxed it, with its middle held. A reconstruction may have been missed.", "The remaining notes are on the crystal's structure and ground state.", "The gap in r²SCAN is typically 20 to 30% too narrow, by our tests.", "With spin–orbit coupling a gap in r²SCAN is usually too narrow, so it needn't be nearer the real one than the gap without."], "values": {"surface_energy_J_per_m2": 1.48, "ionisation_energy_eV": 4.75, "electron_affinity_eV": 1.84, "ionisation_energy_hse06_eV": 5.37, "electron_affinity_hse06_eV": 1.42, "gap_at_face_eV": 2.91, "tensile_surface_stress_averaged_over_directions_N_per_m": 1.0, "outer_atoms_move_out_from_slab_middle_A": {"Sc": -0.22}}, "structure": {"cell": {"a": 4.755, "c": 9.333}, "sites": [["Sc", "4e", 0, 0, 0.3336], ["W", "2a", 0, 0, 0], ["O", "4f", 0.2875, 0.2875, 0], ["O", "8j", 0.3102, 0.3102, 0.347]], "relaxed_in": "r²SCAN", "starting_structure": "a calculated one from the Alexandria database", "slab": {"atoms": 54, "thickness_A": 28.0, "surface_cell": {"a": 4.75, "b": 4.75, "gamma": 90.0}}}, "ground_state": {"method": "r²SCAN", "program": "dft", "energy_above_hull_meV_per_atom": 9, "magnetic_order": "none"}, "notes_on_the_results": {"notes": ["The values leave out spin–orbit coupling, which takes the crystal's gap from 2.91 to 2.81 eV, and can move both band edges.", "The remaining notes are on the crystal's structure and ground state.", "The crystal lies 9 meV per atom above another structure of this formula, one built by analogy with a form of Sc₂TeO₆, in space group P321."]}, "run_times": {"this_property": ["The learned potential PET-OMat, first guess at the structure, which DFT may not use (18 atoms): 7 s on 4 vCPUs (AMD EPYC).", "The learned potential PET-OMat, screening and relaxations of candidate slabs, 3 runs (at most 128 atoms): from 54 s (1 face) to 8.2 min (13 faces) on 16 vCPUs (AMD EPYC), summing to 12 min.", "r²SCAN relaxation in a fixed cell, 8 runs (cell with vacuum): from 8 s (36 atoms, 16 k-points, 6 steps) to 64 s (90 atoms, 8 k-points, 7 steps) on 16 vCPUs, summing to 4.5 min.", "r²SCAN single point, 7 runs (cell with vacuum): from 10 s (54 atoms, 25 k-points) to 43 s (90 atoms, 15 k-points) on 16 vCPUs, summing to 2.7 min.", "r²SCAN single point, 8 runs: from 6 s (18 atoms, 75 k-points) to 40 s (72 atoms, 4 k-points, cell with vacuum) on 4 vCPUs (AMD EPYC), summing to 2.8 min.", "r²SCAN single point with band energies, 4 runs (cell with vacuum): from 18 s (54 atoms, 25 k-points, bands at 17 k-points) to 76 s (90 atoms, 15 k-points, bands at 18 k-points) on 16 vCPUs (AMD EPYC), summing to 3.5 min.", "r²SCAN single point with band energies (18 atoms, 75 k-points, bands at 1 k-point): 6 s on 4 vCPUs (AMD EPYC).", "HSE06 single point with band energies (18 atoms, 75 k-points, bands at 3 k-points): 21 s on 16 vCPUs (AMD EPYC).", "HSE06 single point, 4 runs (cell with vacuum): from 63 s (36 atoms, 9 k-points) to 19 min (72 atoms, 4 k-points) on 16 vCPUs (AMD EPYC), summing to 46 min.", "Together these used 19 vCPU-hours.", "These runs were for 4 cuts of its faces together."]}}